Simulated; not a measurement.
{"formula": "Ba3ErSb3", "space_group": "C2/c", "property": "refractive index and optical absorption", "method": {"name": "r²SCAN+rVV10 by independent particles, moved to HSE06's gap, without excitons, local fields, phonons or spin–orbit coupling", "program": "our DFT code", "known_error": "We have no test with 4f electrons held in the core, and in our tests on 54 other crystals with direct gaps over 1.2 eV, it missed the refractive index measured below the gap by 3% on average."}, "notes": ["If p, d or f levels of Sb form a band edge, spin–orbit coupling mixes them, which can shrink the spread between polarisations. The 4f electrons of Er are held in the core, so every transition from or to them is missing, and the real crystal can absorb light below these onsets.", "The onsets share the error of HSE06's gap. In our tests on six semiconductors with 4f electrons in the core, HSE06's gap was narrower than the measured one, mostly an edge of absorption, by 0.35 eV on average and by up to 0.6.", "The remaining notes are on the crystal's structure and ground state.", "Er is calculated as trivalent, with its 4f electrons held in the core, so their moment and levels are left out. Its PAW file is pslibrary's, regenerated with an added f projector that was set by agreement with VASP.", "Without spin–orbit coupling, a narrow gap in r²SCAN+rVV10 of a compound of Sb, Te, Hg or Tl can be too wide as well as too narrow.", "The ground state's values with spin–orbit coupling are our DFT code's without it, plus the changes that VASP finds in r²SCAN, since our DFT code can't add it with our PAW files that hold 4f electrons in the core."], "caution": "Some of these results are doubtful; see the notes after them.", "values": {"refractive_index_at_long_wavelengths": 3.27, "electronic_permittivity": 10.7, "refractive_index_at_589_nm": 3.77, "refractive_index_at_589_nm_by_polarisation": {"at 10° from a": 3.61, "along b": 3.87, "at 19° from c": 3.84}, "birefringence_at_long_wavelengths": 0.305, "birefringence_at_589_nm": 0.257, "abbe_number": null, "onset_of_direct_absorption_at_1_per_μm_eV": 0.96, "onset_above_band_gap_eV": 0.29, "onset_of_direct_absorption_at_10_per_μm_eV": 1.61, "direct_absorption_at_589_nm_per_μm": 28, "efficiency_of_an_ideal_solar_cell_0.5_μm_thick_by_direct_absorption_percent": 18.0}, "structure": {"cell": {"a": 10.581, "b": 13.56, "c": 8.581, "beta": 119.75}, "sites": [["Ba", "4a", 0, 0, 0], ["Ba", "8f", 0.1666, 0.2931, 0.1966], ["Er", "4e", 0, 0.559, 0.25], ["Sb", "4e", 0, 0.7859, 0.25], ["Sb", "8f", 0.2001, 0.4328, 0.5704]], "relaxed_in": "r²SCAN+rVV10", "starting_structure": "a guess, made by putting other elements into another crystal's structure, and relaxing or resizing it with learned potentials"}, "ground_state": {"method": "r²SCAN+rVV10", "program": "our DFT code", "energy_above_hull_meV_per_atom": 0, "magnetic_order_without_4f_moments": "none"}, "notes_on_the_results": {"notes": ["Every transition is moved up by 0.22 eV, which makes the least direct gap 0.91 eV, as in HSE06. The band gap in HSE06 is 0.67 eV, and without phonons nothing is absorbed between the two.", "The transition across r²SCAN+rVV10's least direct gap, at Γ, is allowed: its Kane energy 2|p|²/m is 1.08 eV, as a mean over polarisations.", "Some polarisation reaches 1 per μm at 0.92 eV, and at 1.41 eV all of them do, a spread of 0.49 eV. The first polarisation lies nearly perpendicular to the bc plane and the last along b, 90° apart.", "Up to 8 eV, the mean ε₂, smoothed by 0.1 eV, has a peak of 11 at 2.6 eV.", "Light of 589 nm lies above the direct gap, so the index there is the real part of a complex one, which we haven't tested and which can change fast with the wavelength. The mean index doesn't rise from 656 nm to 486, where it is 3.90 and 3.35, so it has no Abbe number.", "Sunlight (AM1.5G) offers 61.1 mA/cm² above the band gap of 0.67 eV, of which a film 500 nm thick on a mirror, with no reflection at its front, absorbs 50.0 by direct transitions. With only the radiative loss of a perfect absorber with that gap, a film's efficiency would be 18.0%.", "Spin–orbit coupling, which is left out, narrows the least direct gap by an estimated 0.05 eV, and may move the onsets by as much."]}, "run_times": {"this_property": ["Our DFT code, HSE06 single point with band energies (14 atoms, 36 k-points, bands at 4 k-points): 4.1 min on 32 vCPUs (Intel Xeon).", "Our DFT code, r²SCAN+rVV10 single point with independent-particle optics (14 atoms, 4×4×4 k-mesh, 216 bands, k·p interpolation between the k-points): 77 s on 16 vCPUs (Intel Xeon).", "Our DFT code, r²SCAN+rVV10 single point with independent-particle optics (14 atoms, 4×4×4 k-mesh, 1 k-point for the optics, 65 empty bands): 37 s on 16 vCPUs (Intel Xeon).", "Together these used 2.7 vCPU-hours."]}}